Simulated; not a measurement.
{"formula": "BaY2CuO5", "space_group": "Pnma", "property": "a calculation that gave no result", "of": "the electronic and static permittivities, Born charges and optical vibrations at Γ", "method": {"name": "the dielectric response, starting from the crystal as relaxed in HSE06+D3", "program": "our DFT code", "in_general": "Perturbation theory gives the electronic permittivity and, except in most magnets, the Born charges. Where it can't take the ground state's functional, another stands in. Harmonic vibrations give the ions' part. Against measurements, r²SCAN's electronic permittivity was typically 5% off (HSE06's 2%), at worst 31% high or 66% low, and the top frequency 3%. Across 120 crystals, r²SCAN's static permittivity was typically 4% off below 20, and 21% above. Our DFT code gives the electrons' response and force constants. A repeat uses VASP. Our own scripts take slopes where runs give only forces or Berry phases, impose symmetry and sum rules, find the modes, and apply Gonze and Lee's formulas."}, "notes": ["Its times may leave out other runs that it had begun."], "structure": {"cell": {"a": 12.027, "b": 5.598, "c": 7.053}, "sites": [["Ba", "4c", 0.0951, 0.25, 0.0702], ["Y", "4c", 0.2115, 0.25, 0.6168], ["Y", "4c", 0.426, 0.25, 0.8965], ["Cu", "4c", 0.34, 0.25, 0.2866], ["O", "4c", 0.4002, 0.25, 0.5802], ["O", "8d", 0.067, 0.5072, 0.6663], ["O", "8d", 0.2273, 0.0044, 0.3564]], "relaxed_in": "HSE06+D3", "starting_structure": "a measured one from the Crystallography Open Database"}, "notes_on_the_results": {"notes": ["It was stopped before it finished."]}, "run_times": {"this_calculation": ["Our DFT code, HSE06+D3 DFPT Γ-point phonons with their ground state, unfinished (72 atoms, 4 k-points, spin-polarised): 15 h on 32 vCPUs (AMD EPYC)."]}}